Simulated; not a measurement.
{"formula": "Na2CeSnI8", "space_group": "P2/m", "property": "Mössbauer parameters", "of": {"nucleus": "119Sn"}, "method": {"name": "r²SCAN+rVV10", "program": "dft", "known_error": "In our tests its isomer shifts missed 27 measured ones by 0.12 mm/s on average, and its splittings were typically a quarter off, and too large for tin(II)."}, "notes": ["The parameters are for atoms at rest. Velocities are for the γ ray of 23.87 keV. The splitting has the sign of eQVzz, for the excited level's tabulated quadrupole moment Q of −132 mb (Stone, IAEA, INDC(NDS)-0833, 2021).", "The hyperfine field rests on the calculated magnetic order, leaves out its orbital and dipolar parts, and isn't given as a value. At Sb in Pd₂MnSb it was 15% too large (Phys. Rev. C 13, OSTI 7362589).", "The isomer shift is against CaSnO₃ or SnO₂, from the density at the nucleus by a straight line that is fitted to the measured shifts of 27 sites. How well it ranks similar crystals hasn't been tested.", "Spin–orbit coupling is left out, which can move the gradients at and beside Ce, Sn and I. In our tests it moved some heavy elements' by next to nothing, and Bi's in Bi₂Se₃ by over half.", "The gradients are those of the magnetic state, whose order, uneven filling of the orbitals or slight distortion can give a site a gradient or an asymmetry that the structure's symmetry forbids.", "The remaining notes are on the crystal's structure and ground state.", "r²SCAN leaves the 4f electron of trivalent Ce at the Fermi level, which can make an insulator a metal. A partly filled 4f shell has several states in r²SCAN, and a calculation can end in one that is up to 0.1 eV per atom above the lowest.", "Without a U, r²SCAN+rVV10 can turn an insulating oxide or halide with moments into a metal.", "r²SCAN+rVV10 can give a metal moments that are too large, or that the real one lacks, and can choose the wrong order."], "caution": "The crystal's structure or ground state is in some doubt; see the notes after the results.", "values": {"sites": {"Sn": {"isomer_shift_mm_per_s": 3.26, "quadrupole_splitting_mm_per_s": 0.57, "Vzz_1e21_V_per_m2": -6.9, "asymmetry": 0.04, "Vzz_axis": "towards a neighbouring I", "contact_hyperfine_field_T": null}}}, "structure": {"cell": {"a": 7.037, "b": 9.209, "c": 7.495, "beta": 92.83}, "sites": [["Na", "2i", 0, 0.2505, 0], ["Ce", "1g", 0.5, 0, 0.5], ["Sn", "1h", 0.5, 0.5, 0.5], ["I", "2m", 0.2496, 0, 0.1567], ["I", "2n", 0.2441, 0.5, 0.1667], ["I", "4o", 0.2585, 0.252, 0.6521]], "relaxed_in": "r²SCAN+rVV10", "starting_structure": "a calculated one from the Alexandria database"}, "ground_state": {"method": "r²SCAN+rVV10", "program": "dft", "energy_above_hull_meV_per_atom": 73, "magnetic_order": "ferromagnetic", "kind_of_order_is_decided_in_this_method": false}, "notes_on_the_results": {"notes": ["At Sn the calculation gives a contact hyperfine field of +29.6 T, counted as positive along the crystal's net spin moment.", "By Löwdin's projections, Sn's valence shell holds 1.77 s and 1.79 p electrons, of which the p orbital along the axis of Vzz holds 0.63 electrons, and the two across it 0.58 each on average. These counts move charge from anions to cations, so they compare only between sites with like neighbours, and to about 0.03 electron. In our tests an imbalance of under 0.2 electron followed the gradient poorly. In a few test crystals an s electron was worth about +3.6 mm/s of shift, and a p electron −0.4.", "The remaining notes are on the crystal's structure and ground state.", "The magnetic order is undecided, since the lowest states are too close to rank with confidence.", "The ground state's Fermi level lies about 0.3 eV below a gap of about 0.6 eV, with 1 hole between them for every 12 atoms."]}, "run_times": {"this_property": ["r²SCAN+rVV10 single point with electric field gradients, 2 runs (12 atoms, spin-polarised): 3.7 min (200 k-points) and 7.5 min (420 k-points) on 16 vCPUs (Intel Xeon).", "r²SCAN+rVV10 single point (12 atoms, 250 k-points, spin-polarised): 6.7 min on 16 vCPUs (Intel Xeon).", "Together these used 4.8 vCPU-hours."]}}